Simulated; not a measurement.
{"formula": "TbTi2Ga4", "space_group": "I4/mmm", "property": "Bader charges", "method": {"name": "r²SCAN, with Bader's analysis of the density", "program": "our DFT code", "known_error": "In our tests on ten compounds of lanthanides with 4f in the core, our DFT code's charge on the lanthanide was 0.03 to 0.08 e higher than VASP's, and no other element's differed by more."}, "notes": ["A Bader charge is not an oxidation state: in a salt it's usually smaller, and in an alloy it also counts how the atoms share the space.", "Our own script averages the atoms' charges, and gives any maximum of the density on a bond between two like atoms of a non-metal or metalloid to those atoms.", "Electrons between the atoms, as in an electride, count as an atom's unless the density has a maximum there.", "The remaining notes are on the crystal's structure and ground state.", "Tb is calculated as trivalent, with its 4f electrons held in the core, so their moment and levels are left out. Its PAW file is pslibrary's, regenerated with an added f projector that was set by agreement with VASP.", "r²SCAN can give a metal moments that are too large, or that the real one lacks, and can choose the wrong order."], "structure": {"cell": {"a": 6.684, "c": 5.547}, "sites": [["Tb", "2a", 0, 0, 0], ["Ti", "4d", 0, 0.5, 0.25], ["Ga", "8h", 0.3059, 0.3059, 0]], "relaxed_in": "r²SCAN", "starting_structure": "a calculated one from the Materials Project"}, "values": {"mean_charges_e": {"Tb": 1.44, "Ti": 1.03, "Ga": -0.88}, "mean_basin_volumes_Å3": {"Tb": 17.4, "Ti": 12.5, "Ga": 20.4}}, "ground_state": {"method": "r²SCAN", "program": "our DFT code", "energy_above_hull_meV_per_atom": 26, "magnetic_order_without_4f_moments": "antiferromagnetic"}, "run_times": {"this_property": ["Our DFT code, r²SCAN single point with Bader charges (14 atoms, 360 k-points, spin-polarised): 43 s on 16 vCPUs (AMD EPYC)."]}}